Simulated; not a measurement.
{"formula": "Tl2SeI2Br4", "space_group": "I4/m", "property": "effective masses", "method": {"name": "r²SCAN+rVV10 without spin–orbit coupling or phonons, as the bare bands' conductivity masses, averaged over each edge's carriers at 300 K", "program": "The DFT code and BoltzTraP2 26.3.1", "known_error": "In our tests against HSE06 with spin–orbit coupling, r²SCAN's mean masses were 8% off for the electrons of 12 semiconductors and 13% off for the holes of nine, which were mostly too light."}, "notes": ["A carrier's mass is the harmonic mean over directions.", "The distance to the next band is the least at one k-point, among the states within 0.1 eV of the edge.", "Spin–orbit coupling on its heavy atoms can change the masses markedly.", "Coordinates of k are in the reciprocal axes of the conventional cell.", "The remaining notes are on the crystal's structure and ground state.", "Without spin–orbit coupling, the gap in r²SCAN+rVV10 of a halide of Tl or Pb is typically about 10% too narrow."], "structure": {"cell": {"a": 7.244, "c": 11.211}, "sites": [["Tl", "4d", 0, 0.5, 0.25], ["Se", "2a", 0, 0, 0], ["I", "4e", 0, 0, 0.2504], ["Br", "8h", 0.1969, 0.2974, 0]], "relaxed_in": "r²SCAN+rVV10", "starting_structure": "a calculated one, made by putting other elements into a structure from the Materials Project or the Crystallography Open Database and relaxing it with the learned potential PET-OMat"}, "values": {"electron_mass_mₑ": 0.5, "electron_masses_by_direction_mₑ": {"in the ab plane": 0.68, "along c": 0.33}, "electron_density_of_states_mass_mₑ": 1.4, "effective_density_of_conduction_states_at_300_K_per_cm3": 4.1e+19, "conduction_bottom_at": "zone-boundary point k = (0.5, 0, 0.5)", "distance_to_the_next_conduction_band_eV": 0.95, "hole_mass_mₑ": 1.4, "hole_masses_by_direction_mₑ": {"in the ab plane": 1.2, "along c": 1.9}, "hole_density_of_states_mass_mₑ": 4.6, "effective_density_of_valence_states_at_300_K_per_cm3": 2.5e+20, "valence_top_at": "near k = (0.5, 0.5, 0.2)", "distance_to_the_next_valence_band_eV": 0.0}, "ground_state": {"method": "r²SCAN+rVV10", "program": "dft", "energy_above_hull_meV_per_atom": 20, "magnetic_order": "none"}, "run_times": {"this_property": ["r²SCAN+rVV10 single point with band energies, 2 runs (9 atoms, 32 k-points): 6 s (bands at 1 k-point) and 14 s (bands at 34 k-points) on 4 vCPUs (Intel Xeon).", "r²SCAN+rVV10 single point with band energies, 5 runs (9 atoms, 32 k-points): from 8 s (bands at 237 k-points) to 19 s (bands at 320 k-points) on 16 vCPUs (Intel Xeon), summing to 68 s.", "BoltzTraP2, band interpolation and Boltzmann transport (9 atoms, 4 bands, 758 irreducible k-points): 26 s on 4 vCPUs (Intel Xeon).", "Together these used 21 vCPU-minutes."]}}